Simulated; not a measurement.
{"formula": "Zn2SnSe4", "space_group": "I-4", "property": "spin–orbit splittings at the band edges", "method": {"name": "r²SCAN with spin–orbit coupling", "program": "dft", "known_error": "In our tests on 11 semiconductors with no atom heavier than tellurium, r²SCAN's split-off energies were typically 5% under the measured ones (in Carrier and Wei, arXiv:cond-mat/0403409), while its gaps are usually too narrow, and its spin splittings have had only one test against measurement (Sakano et al., arXiv:1205.3005)."}, "notes": ["The bands, and so the gap, were made self-consistent with spin–orbit coupling, with no atom moved.", "The remaining notes are on the crystal's structure and ground state.", "The gap in r²SCAN+rVV10 is typically 20 to 30% too narrow, by our tests.", "With spin–orbit coupling a gap in r²SCAN+rVV10 is usually too narrow, so it needn't be nearer the real one than the gap without."], "structure": {"cell": {"a": 5.586, "c": 11.244}, "sites": [["Zn", "2a", 0, 0, 0], ["Zn", "2c", 0, 0.5, 0.25], ["Sn", "2b", 0, 0, 0.5], ["Se", "8g", 0.2277, 0.2586, 0.8634]], "relaxed_in": "r²SCAN+rVV10", "starting_structure": "a calculated one from the Alexandria database"}, "values": {"r²SCAN_gap_without_the_coupling_eV": 1.28, "r²SCAN_gap_with_the_coupling_eV": 1.17, "valence_top_at": "Γ", "conduction_bottom_at": "Γ", "valence_split_off_energy_eV": 0.37, "valence_spin_splitting_meV": 0, "valence_spin_splitting_coefficient_α_eV_Å": "under 0.05", "conduction_spin_splitting_meV": 0, "conduction_spin_splitting_coefficient_α_eV_Å": 0.09}, "ground_state": {"method": "r²SCAN+rVV10", "program": "dft", "energy_above_hull_meV_per_atom": 27, "magnetic_order": "none"}, "notes_on_the_results": {"notes": ["Without the coupling, the valence edge at Γ has three levels within 220 meV. With it, the second pair of levels there lies 115 meV lower than the first, and the third 472 meV lower. That fits one threefold level which the crystal field has split, with a split-off energy of 365 meV, though the levels' orbitals weren't examined.", "Without the coupling, the conduction edge isn't a threefold level that lies clear of the other bands, so it gets no split-off energy.", "Spins at the valence edge: the band's two branches lie within 1 meV of each other. Near Γ they have no splitting that is linear in k, or one with a coefficient under 0.05 eV Å. The fit gives about 0.048, which is too small to be resolved here.", "Spins at the conduction edge: the band's two branches lie within 1 meV of each other. Near Γ they part by 2αk, with a linear coefficient α of 0.09 eV Å across [0 0 1] and next to nothing along it. The spins turn the opposite way to k as k goes round the point, in Dresselhaus's pattern. Their component along any one axis makes up at most 50% of their squared length, with each direction of k weighted by its splitting squared. Rashba's pattern makes up 0% of the spins' squared length, with the same weights."]}, "run_times": {"this_property": ["r²SCAN single point, 2 runs (7 atoms): 6 s (4×4×4 k-mesh) and 11 s (245 k-points) on 4 vCPUs (AMD EPYC).", "r²SCAN single point with band energies, 2 runs (7 atoms, 4×4×4 k-mesh): 7 s (bands at 3 k-points) and 11 s (bands at 49 k-points) on 4 vCPUs (AMD EPYC).", "r²SCAN+SOC single point with band energies (7 atoms, 4×4×4 k-mesh, with a search for the band edges over many further k-points): 16 s on 16 vCPUs (AMD EPYC).", "Together these used 6.6 vCPU-minutes."]}}